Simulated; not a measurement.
{"formula": "MnIrGe2", "space_group": "Pmmn", "property": "relaxed structure and formation energy", "method": {"name": "r²SCAN", "program": "our DFT code", "known_error": "On magnetic metals in our tests, it missed measured formation enthalpies by 0.08 eV per atom and volumes by 2% on average. Its competing phases and elements may have used any of our builds. Put on one zero, their energies agreed within 0.13 meV per atom in nine of ten, but about one magnetic run in fifty ended in another state."}, "notes": ["A learned potential took the relaxation's first steps, and DFT finished it. No distortion of lower symmetry was looked for, except any that an order of spins or orbitals brings, so the crystal may be unstable against one.", "The values with spin–orbit coupling rest on a further run, with no atom moved and the spins started along c. All the others leave it out. In our tests on six compounds, our DFT code and VASP differed by 0.01 eV per atom on average in the coupling's effect on the formation energy.", "The hull is built from a list of measured and predicted phases of these elements, in the same method. Most of those were relaxed by a learned potential and then loosely by DFT, which in a few left the potential's cell as it was.", "In our tests the cohesive energies of 22 transition metals missed by 0.4 eV per atom on average, and a compound carries its elements' errors in proportion.", "The states at the Fermi level are averaged over about 0.1 eV.", "A label such as Ge1 counts that element's sites, in the structure's order.", "The formation energy is relative to antiferromagnetic δ-Mn (lower in r²SCAN than its usual form), fcc Ir and diamond Ge.", "Our list of phases has no other structure of this formula, so none was compared.", "r²SCAN can give a metal moments that are too large, or that the real one lacks, and can choose the wrong order."], "caution": "Some of these results are doubtful; see the notes after them.", "values": {"formation_energy_eV_per_atom": -0.169, "energy_above_hull_meV_per_atom": 147, "cohesive_energy_eV_per_atom": 4.7, "band_gap_eV": 0.0, "states_at_fermi_level_per_eV_per_atom": 0.38, "unenhanced_sommerfeld_coefficient_mJ_per_K2_per_mol_of_atoms": 0.89, "density_g_per_cm3": 11.04, "volume_Å3_per_atom": 14.75, "magnetic_order": "ferromagnetic", "kind_of_order_is_decided_in_this_method": false, "net_moment_μB_per_formula_unit": 3.18, "formation_energy_with_spin_orbit_eV_per_atom": -0.157, "band_gap_with_spin_orbit_eV": 0.0, "states_at_fermi_level_with_spin_orbit_per_eV_per_atom": 0.4, "dimensions_of_bonding": 3, "is_polar": false, "nearest_neighbours_Å": {"Mn–Ge": 2.51, "Ir–Ge": 2.55}, "neighbours": {"Mn": "5 Ge (1 at 2.51 and 4 at 2.54 Å), 6 Mn (4 at 2.93 and 2 at 3.04 Å) and 2 Ir at 3.00 Å", "Ir": "7 Ge (2 at 2.55, 4 at 2.59 and 1 at 2.66 Å), 2 Mn at 3.00 Å and 2 Ir at 3.04 Å", "Ge1": "5 Mn (1 at 2.51 and 4 at 2.54 Å) and 2 Ir at 2.55 Å", "Ge2": "5 Ir (4 at 2.59 and 1 at 2.66 Å) and 8 Ge (4 at 2.93, 2 at 3.04 and 2 at 3.12 Å)"}, "lowest_mixture_of_other_formulas": [{"formula": "MnIrGe", "space_group": "Ima2", "share_of_atoms": 0.75, "formation_energy_eV_per_atom": -0.421, "structure_is_by_analogy": true}, {"formula": "Ge", "share_of_atoms": 0.25}], "energy_above_that_mixture_meV_per_atom": 147}, "structure": {"origin_choice": 2, "cell": {"a": 3.036, "b": 3.709, "c": 10.483}, "sites": [["Mn", "2a", 0.25, 0.25, 0.08], ["Ir", "2b", 0.25, 0.75, 0.6733], ["Ge", "2a", 0.25, 0.25, 0.8406], ["Ge", "2b", 0.25, 0.75, 0.4199]], "relaxed_in": "r²SCAN", "before_relaxation": {"source": "a calculated one from the Alexandria database", "space_group": "Pmmn", "origin_choice": 2, "cell": {"a": 3.025, "b": 3.751, "c": 10.439}, "sites": [["Mn", "2a", 0.25, 0.25, 0.0823], ["Ir", "2b", 0.25, 0.75, 0.6773], ["Ge", "2a", 0.25, 0.25, 0.8462], ["Ge", "2b", 0.25, 0.75, 0.4184]]}}, "notes_on_the_results": {"notes": ["The magnetic order is undecided, since the lowest states are too close to rank with confidence."]}, "run_times": {"relaxation_and_ground_state": ["The learned potential PET-OMat, first guess at the structure, which DFT may not use (8 atoms): 10 s on 4 vCPUs (AMD EPYC).", "Our DFT code, r²SCAN single point, 4 runs (8 atoms, spin-polarised): from 21 s (80 k-points) to 67 s (384 k-points, light settings) on 4 vCPUs (Intel Xeon), summing to 3.2 min.", "Our DFT code, r²SCAN single point, 12 runs (spin-polarised): from 13 s (16 atoms, 192 k-points, light settings) to 67 s (32 atoms, 96 k-points, light settings) on 16 vCPUs (Intel Xeon), summing to 6.9 min.", "Our DFT code, r²SCAN relaxation, 7 runs (spin-polarised): from 11 s (8 atoms, 720 k-points, 5 steps) to 96 s (32 atoms, 90 k-points, 8 steps) on 16 vCPUs, summing to 4.9 min.", "Our DFT code, r²SCAN single point with band energies (8 atoms, 792 k-points, bands at 335 k-points, spin-polarised): 35 s on 16 vCPUs (Intel Xeon).", "Our DFT code, r²SCAN single point with density of states (8 atoms, 192 k-points, 1,536-point k-mesh for the density of states, spin-polarised): 17 s on 16 vCPUs (Intel Xeon).", "Our DFT code, r²SCAN+SOC single point with density of states (8 atoms, 192 k-points, 1,536-point k-mesh for the density of states): 63 s on 16 vCPUs (Intel Xeon).", "Together these used 3.9 vCPU-hours."]}}